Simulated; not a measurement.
{"formula": "Tl2AcReO6", "space_group": "C2/m", "property": "orbital make-up of the electronic states", "method": {"name": "r²SCAN, with Löwdin's projections of the states", "program": "our DFT code", "known_error": "In our tests on 61 crystals, our DFT code and VASP agreed within 0.05 eV on a centre and 1 point on a share nine times in ten, but another choice of orbitals often changes a share by 10 to 60% of itself, and typically moves a centre by 0.1 eV, or by 0.3 for an early metal's d and 0.7 for a metal's p."}, "notes": ["Our DFT code projects the states on free atoms' orbitals, made orthogonal by Löwdin's method, and our own script averages over energy, so counts and shares are approximate.", "A shell's centre is the mean energy of the middle 80% of its filled states, over all its element's atoms, and its marks are the means around their 10% and 90% points. Its count includes its share of the bonds, so a formally empty shell has one too.", "What a shell has below the lowest energy that is counted, as in the 2s bands of N, O and F, is left out, so its count can be short.", "Energies are from the valence-band top, and states are counted down to −12 eV, or −17 for Tl 6s. A shell may have gaps between its marks, so its centre is a mean and needn't be a level. Weight in a distant band can pull a mark far out, and the centre too.", "The shares of the highest filled and the lowest empty state are means over any states that are degenerate with them. Those within 0.3 eV can differ, since a flatter band nearby can outweigh that state.", "The rest of the states lies in shells that aren't named, such as most elements' outer s, or in no orbital, as between the atoms. Most metals' empty p shells aren't projected on, so their neighbours' counts and shares take in part of that weight.", "The d shell of Ac is wide enough to take in part of the neighbours' states, so its weight in the filled states can be too high.", "The f shell of Ac is empty in the free atom, so its count is mixed in from other states, and its weight in the filled states depends much on the projection.", "These states are calculated without spin–orbit coupling, which would split Re 5d and Tl 6p.", "The remaining notes are on the crystal's structure and ground state.", "The gap in r²SCAN is typically 20 to 30% too narrow, by our tests."], "structure": {"cell": {"a": 10.445, "b": 6.037, "c": 6.27, "beta": 124.06}, "sites": [["Tl", "4i", 0.2409, 0, 0.723], ["Ac", "2a", 0, 0, 0], ["Re", "2d", 0, 0.5, 0.5], ["O", "4i", 0.2875, 0, 0.2476], ["O", "8j", 0.0294, 0.2786, 0.3191]], "relaxed_in": "r²SCAN", "starting_structure": "a calculated one from the Alexandria database"}, "values": {"filled_shells": {"Tl 6s": {"electrons_per_atom": 1.7, "centre_eV": -3.44, "lower_mark_eV": -5.8, "upper_mark_eV": -0.7}, "Tl 6p": {"electrons_per_atom": 0.5, "centre_eV": -2.81, "lower_mark_eV": -5.4, "upper_mark_eV": -1.1}, "Ac 6d": {"electrons_per_atom": 1.2, "centre_eV": -3.64, "lower_mark_eV": -5.9, "upper_mark_eV": -1.4}, "Ac 5f": {"electrons_per_atom": 0.5, "centre_eV": -2.75, "lower_mark_eV": -5.6, "upper_mark_eV": -0.9}, "Re 5d": {"electrons_per_atom": 3.8, "centre_eV": -5.18, "lower_mark_eV": -5.9, "upper_mark_eV": -3.2}, "O 2p": {"electrons_per_atom": 4.7, "centre_eV": -2.51, "lower_mark_eV": -5.4, "upper_mark_eV": -0.8}}, "shares_within_0.3_eV_of_the_valence_band_top_percent": {"O 2p": 70, "Tl 6s": 25, "Tl 6p": 1, "Re 5d": 1, "Ac 5f": 1, "the rest": 2}, "shares_within_0.3_eV_of_the_conduction_band_bottom_percent": {"Re 5d": 52, "Ac 6d": 16, "Tl 6p": 16, "O 2p": 14, "Ac 5f": 1, "the rest": 1}, "shares_of_the_highest_filled_state_percent": {"O 2p": 72, "Tl 6s": 25, "Ac 5f": 1, "the rest": 2}, "shares_of_the_lowest_empty_state_percent": {"Re 5d": 53, "Ac 6d": 19, "Tl 6p": 17, "O 2p": 10, "the rest": 1}}, "ground_state": {"method": "r²SCAN", "program": "our DFT code", "energy_above_hull_meV_per_atom": 53, "magnetic_order": "none"}, "run_times": {"this_property": ["Our DFT code, r²SCAN single point with density of states (10 atoms, 6×6×6 k-mesh, 13×13×13 k-mesh for the density of states): 21 s on 16 vCPUs (AMD EPYC)."]}}